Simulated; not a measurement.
{"formula": "AgGa", "space_group": "Pmmn", "property": "electric field gradients and quadrupole couplings", "method": {"name": "r²SCAN", "program": "dft", "known_error": "In our tests on 74 crystals, 83 quadrupole couplings of various elements lay typically 10% from the measured ones, and within 25% four times in five, though small ones can be far off."}, "notes": ["The gradients are for atoms at rest. Vzz is the tensor's principal value of largest size. A coupling is the size of eQVzz/h, for the isotope's tabulated quadrupole moment Q (Stone, IAEA, INDC(NDS)-0833, 2021)."], "caution": "Some of these results are doubtful; see the notes after them.", "values": {"sites": {"Ag": {"Vzz_1e21_V_per_m2": -1.01, "asymmetry": 0.97}, "Ga": {"Vzz_1e21_V_per_m2": -4.63, "asymmetry": 0.38, "Vzz_axis": "along c", "isotope": "69Ga", "quadrupole_coupling_size_MHz": 19.1, "highest_NQR_line_MHz": 9.81}}}, "structure": {"origin_choice": 2, "cell": {"a": 2.918, "b": 4.851, "c": 4.792}, "sites": [["Ag", "2a", 0.25, 0.25, 0.1017], ["Ga", "2b", 0.25, 0.75, 0.4019]], "relaxed_in": "r²SCAN", "starting_structure": "a calculated one from the Alexandria database"}, "ground_state": {"method": "r²SCAN", "program": "dft", "energy_above_hull_meV_per_atom": 34, "magnetic_order": "none"}, "notes_on_the_results": {"notes": ["By Löwdin's projections, Ga's p orbital along the axis of Vzz holds 0.92 electrons, and the two across it 0.67 each on average. These counts move charge from anions to cations, so they compare only between sites with like neighbours, and to about 0.03 electron. In our tests such counts followed large changes of a gradient, but not always those of about 10%.", "At Ag, a coarser mesh of k-points may change the gradient by up to a quarter, or by 0.04 × 10²¹ V/m² where it is small.", "Where the asymmetry is near 1, Vzz's sign and axis say little.", "The remaining notes are on the crystal's structure and ground state.", "Another structure of this formula, one built by analogy with a form of AuGa, in space group Pnma, lies 6 meV per atom below the crystal."]}, "run_times": {"this_property": ["r²SCAN single point with electric field gradients, 2 runs (4 atoms): 13 s (5,760 k-points) and 34 s (14,688 k-points) on 16 vCPUs (Intel Xeon).", "r²SCAN single point (4 atoms, 3,000 k-points): 48 s on 4 vCPUs (Intel Xeon).", "Together these used 16 vCPU-minutes."]}}